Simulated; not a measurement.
{"formula": "YIn2Ga", "space_group": "P4/mmm", "property": "Bader charges", "method": {"name": "r²SCAN, with Bader's analysis of the density", "program": "our DFT code", "known_error": "In our tests on over 100 crystals, our DFT code's and VASP's mean charges of an element differed by 0.01 e in the median, and by about 0.3 e at most, in perchlorates, where our DFT code's match a calculation with all the electrons."}, "notes": ["A Bader charge is not an oxidation state: in a salt it's usually smaller, and in an alloy it also counts how the atoms share the space.", "Our own script averages the atoms' charges, and gives any maximum of the density on a bond between two like atoms of a non-metal or metalloid to those atoms.", "Electrons between the atoms, as in an electride, count as an atom's unless the density has a maximum there."], "values": {"mean_charges_e": {"Y": 1.48, "In": -0.41, "Ga": -0.66}, "mean_basin_volumes_Å3": {"Y": 16.6, "In": 25.5, "Ga": 23.7}}, "structure": {"cell": {"a": 4.429, "c": 4.652}, "sites": [["Y", "1a", 0, 0, 0], ["In", "2e", 0, 0.5, 0.5], ["Ga", "1c", 0.5, 0.5, 0]], "relaxed_in": "r²SCAN", "starting_structure": "a calculated one from the Alexandria database"}, "ground_state": {"method": "r²SCAN", "program": "our DFT code", "energy_above_hull_meV_per_atom": 47, "magnetic_order": "none"}, "run_times": {"this_property": ["Our DFT code, r²SCAN single point with Bader charges (4 atoms, 2,268 k-points): 18 s on 4 vCPUs (AMD EPYC)."]}}